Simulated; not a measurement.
{"formula": "RbGa(SeO3)(SeO4)", "space_group": "R-3m", "property": "relaxed structure and formation energy", "method": {"name": "r²SCAN", "program": "dft", "known_error": "On oxides and halides in our tests, it missed measured formation enthalpies by 0.07 eV per atom and volumes by 1% on average. Its competing phases and elements may have used any of our builds. Put on one zero, their energies agreed within 0.13 meV per atom in nine of ten, but about one magnetic run in fifty ended in another state."}, "notes": ["A learned potential took the relaxation's first steps, and DFT finished it. No distortion of lower symmetry was looked for, except any that an order of spins or orbitals brings, so the crystal may be unstable against one.", "The hull is built from a list of measured and predicted phases of these elements, in the same method. Most of those were relaxed by a learned potential and then loosely by DFT, which in a few left the potential's cell as it was.", "A label such as Rb1 counts that element's sites, in the structure's order.", "The formation energy is relative to bcc Rb, α-Ga, trigonal Se and O₂ molecules.", "Our list of phases has no other structure of this formula, so none was compared.", "The gap in r²SCAN is typically 20 to 30% too narrow, by our tests."], "values": {"formation_energy_eV_per_atom": -1.304, "energy_above_hull_meV_per_atom": 7, "cohesive_energy_eV_per_atom": 3.9, "band_gap_eV": 3.25, "gap_is_direct": true, "least_direct_gap_eV": 3.25, "density_g_per_cm3": 4.11, "volume_Å3_per_atom": 15.61, "magnetic_order": "none", "dimensions_of_bonding": 3, "is_polar": false, "nearest_neighbours_Å": {"Se–O": 1.61, "Ga–O": 1.91, "Rb–O": 3.13}, "neighbours": {"Rb1": "12 O (6 at 3.13 and 6 at 3.15 Å)", "Rb2": "12 O at 3.21 Å", "Ga": "6 O (3 at 1.91 and 3 at 2.05 Å) [GaO₆ octahedron, angles 81 to 93°]", "Se1": "3 O at 1.71 Å [SeO₃ trigonal pyramid]", "Se2": "4 O (1 at 1.61 and 3 at 1.65 Å) [SeO₄ tetrahedron]", "O1": "1 Se at 1.61 Å and 3 Rb at 3.15 Å", "O2": "1 Se at 1.71 Å, 1 Ga at 1.91 Å (Se–O–Ga 118°) and 2 Rb at 3.21 Å", "O3": "1 Se at 1.65 Å, 1 Ga at 2.05 Å (Se–O–Ga 158°) and 1 Rb at 3.13 Å"}, "lowest_mixture_of_other_formulas": [{"formula": "RbGa(SeO4)2", "space_group": "C2/m", "share_of_atoms": 0.545, "formation_energy_eV_per_atom": -1.233, "structure_is_from": "OQMD"}, {"formula": "RbGa(SeO3)2", "space_group": "Pnma", "share_of_atoms": 0.455, "formation_energy_eV_per_atom": -1.403, "structure_is_by_analogy": true}], "energy_above_that_mixture_meV_per_atom": 7}, "structure": {"cell": {"a": 5.371, "c": 41.236}, "sites": [["Rb", "3a", 0, 0, 0], ["Rb", "3b", 0, 0, 0.5], ["Ga", "6c", 0, 0, 0.0987], ["Se", "6c", 0, 0, 0.2294], ["Se", "6c", 0, 0, 0.386], ["O", "6c", 0, 0, 0.3469], ["O", "18h", 0.1609, 0.8391, 0.7906], ["O", "18h", 0.1658, 0.8342, 0.0659]], "relaxed_in": "r²SCAN", "before_relaxation": {"source": "a guess, made by putting other elements into another crystal's structure, and relaxing or resizing it with learned potentials", "space_group": "R-3m", "cell": {"a": 5.365, "c": 41.686}, "sites": [["Rb", "3a", 0, 0, 0], ["Rb", "3b", 0, 0, 0.5], ["Ga", "6c", 0, 0, 0.0989], ["Se", "6c", 0, 0, 0.229], ["Se", "6c", 0, 0, 0.3867], ["O", "6c", 0, 0, 0.3481], ["O", "18h", 0.1611, 0.8389, 0.7908], ["O", "18h", 0.165, 0.835, 0.0663]]}}, "notes_on_the_results": {"notes": ["Through its 6 O, Ga shares corners with 6 Se. Through its 3 O, Se1 shares corners with 3 Ga. Through its 4 O, Se2 shares corners with 3 Ga. That count leaves out Rb.", "The relaxed crystal is itself among the listed phases, one built by analogy with a form of RbFeSe₂O₇.", "No moments survive from a start with parallel spins.", "The band gap is direct, at Γ."]}, "run_times": {"relaxation_and_ground_state": ["The learned potential PET-MAD, first guess at the structure, which DFT may not use (22 atoms): 15 s on 4 vCPUs (AMD EPYC).", "r²SCAN single point, 2 runs (22 atoms): 17 s (121 k-points) and 19 s (49 k-points, spin-polarised) on 4 vCPUs (Intel Xeon).", "r²SCAN relaxation (22 atoms, 49 k-points, 6 steps): 16 s on 16 vCPUs (Intel Xeon).", "r²SCAN single point with band energies (22 atoms, 49 k-points, bands at 39 k-points): 9 s on 16 vCPUs (Intel Xeon).", "r²SCAN single point with band energies (22 atoms, 49 k-points, bands at 7 k-points): 20 s on 4 vCPUs (Intel Xeon).", "Together these used 11 vCPU-minutes."]}}